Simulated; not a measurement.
{"formula": "CdO", "space_group": "P3m1", "property": "Seebeck coefficient against doping and temperature", "of": {"carriers": "holes"}, "method": {"name": "Boltzmann equation at a constant relaxation time, on r²SCAN's bands with spin–orbit coupling", "program": "The DFT code and BoltzTraP2 26.3.1", "known_error": "In our tests on six undoped semimetals at 300 K, it had the wrong sign in four, and missed the measured coefficients by 9 to 177 μV/K. In later tests with the DFT code on ScAs and WSi₂, whose bands overlap by over 1 eV, it had the right signs, and missed their small coefficients by up to 7 μV/K. In our tests on 18 doped crystals with gaps under 1 eV in r²SCAN, it missed 76 measured coefficients by 24 μV/K in the median, and nine in ten by under 100. Our checks add no k-points between the lines that a note describes, so a value can occasionally be off by several times what they show, above all where many bands cross near an edge, as in a supercell."}, "notes": ["The undoped values hang on the gap, and the coefficient above all on the assumption that electrons and holes have the same relaxation time.", "Each mass is that of one parabolic band with as many holes and the same conductivity or Seebeck coefficient. Those are of the holes alone, and count the undoped crystal's own among them.", "The values without an axis are for grains of all orientations side by side.", "While one sign of carrier conducts, the coefficient depends on how the relaxation time changes with energy, and not on its length. The second set of values has scattering in proportion to the density of states, which in doped crystals missed measurements by more, nearly always falling short, and sometimes had the wrong sign.", "Doping only moves the Fermi level in the static crystal's bands, which is crude at 10²¹ per cm³. Phonon drag and polarons are left out, and whether the crystal can be so doped or so heated isn't calculated.", "The remaining notes are on the crystal's structure and ground state.", "The gap of an oxide of Zn, Cd, In or tetravalent Sn in r²SCAN is often half the real one."], "caution": "Some of these results are doubtful; see the notes after them.", "values": {"net_doping_per_cm3": [1e+18, 1e+19, 1e+20, 1e+21], "seebeck_coefficient_microvolt_per_K": {"300 K": [-130, 317, 231, 93], "600 K": [-113, -63, 272, 164], "900 K": [-102, -89, 135, 209]}, "seebeck_coefficient_with_scattering_by_density_of_states_microvolt_per_K": {"300 K": [-155, -289, null, 44], "600 K": [-60, -90, -206, null], "900 K": [-46, -55, -117, -187]}, "seebeck_coefficient_by_axis_microvolt_per_K": {"a": {"300 K": [-111, 329, 229, 92], "600 K": [-103, -41, 280, 162], "900 K": [-91, -74, 164, 209]}, "c": {"300 K": [-188, null, null, null], "600 K": [-139, null, null, null], "900 K": [-126, null, null, null]}}, "conductivity_over_relaxation_time_1e18_per_ohm_m_s": {"300 K": [0.12, 0.14, 1.2, 11], "600 K": [1.1, 0.77, 1.2, 10], "900 K": [2.6, 2.3, 1.8, 9.8]}, "conductivity_over_relaxation_time_by_axis_1e18_per_ohm_m_s": {"a": {"300 K": [0.14, 0.18, 1.5, 13], "600 K": [1.2, 0.85, 1.5, 13], "900 K": [2.8, 2.5, 2.1, 12]}, "c": {"300 K": [0.092, 0.058, null, null], "600 K": [0.94, 0.61, null, null], "900 K": [2.3, 2.0, null, null]}}, "undoped_seebeck_coefficient_microvolt_per_K": {"300 K": -159, "600 K": -115, "900 K": -102}, "undoped_seebeck_coefficient_with_scattering_by_density_of_states_microvolt_per_K": {"300 K": -107, "600 K": -57, "900 K": -46}, "undoped_seebeck_coefficient_by_axis_microvolt_per_K": {"a": {"300 K": -152, "600 K": -106, "900 K": -92}, "c": {"300 K": -179, "600 K": -138, "900 K": -126}}, "undoped_conductivity_over_relaxation_time_1e18_per_ohm_m_s": {"300 K": 0.21, "600 K": 1.2, "900 K": 2.7}, "undoped_conductivity_over_relaxation_time_by_axis_1e18_per_ohm_m_s": {"a": {"300 K": 0.23, "600 K": 1.2, "900 K": 2.8}, "c": {"300 K": 0.17, "600 K": 1.0, "900 K": 2.4}}, "undoped_carriers_of_each_sign_per_cm3": {"300 K": 5.1e+17, "600 K": 4.8e+18, "900 K": 1.5e+19}, "fermi_level_below_the_valence_band_top_eV": {"300 K": [-0.1, -0.05, 0.02, 0.13], "600 K": [-0.2, -0.16, -0.05, 0.11], "900 K": [-0.28, -0.26, -0.13, 0.07]}, "conductivity_mass_in_electron_masses": {"300 K": [2.3, 2.3, 2.4, 2.7], "600 K": [2.6, 2.6, 2.6, 2.8], "900 K": [2.8, 2.8, 2.8, 2.9]}, "seebeck_mass_in_electron_masses": {"300 K": [2.5, 2.5, 2.7, 3.3], "600 K": [3.1, 3.1, 3.2, 3.5], "900 K": [3.4, 3.4, 3.5, 3.6]}, "highest_power_factor_over_relaxation_time_1e10_W_per_m_K2_s": {"300 K": 9.1, "600 K": 27, "900 K": 43}, "doping_at_that_power_factor_per_cm3": {"300 K": 9e+20, "600 K": 1e+21, "900 K": 1e+21}, "seebeck_coefficient_at_that_power_factor_microvolt_per_K": {"300 K": 96, "600 K": 164, "900 K": 209}, "with_a_coefficient_of_at_least_100_microvolt_per_K": {"highest_power_factor_over_relaxation_time_1e10_W_per_m_K2_s": {"300 K": 9.1}, "doping_at_that_power_factor_per_cm3": {"300 K": 8e+20}, "seebeck_coefficient_at_that_power_factor_microvolt_per_K": {"300 K": 101}}, "gap_of_these_bands_eV": 0.1}, "structure": {"cell": {"a": 3.618, "c": 17.248}, "sites": [["Cd", "1a", 0, 0, 0], ["Cd", "1a", 0, 0, 0.3329], ["Cd", "1a", 0, 0, 0.6662], ["Cd", "1b", "1/3", "2/3", 0.1667], ["Cd", "1b", "1/3", "2/3", 0.4991], ["Cd", "1c", "2/3", "1/3", 0.8329], ["O", "1a", 0, 0, 0.2051], ["O", "1a", 0, 0, 0.5379], ["O", "1a", 0, 0, 0.8716], ["O", "1b", "1/3", "2/3", 0.0389], ["O", "1b", "1/3", "2/3", 0.3713], ["O", "1c", "2/3", "1/3", 0.7051]], "relaxed_in": "r²SCAN", "starting_structure": "a calculated one from the Alexandria database"}, "ground_state": {"method": "r²SCAN", "program": "dft", "energy_above_hull_meV_per_atom": 84, "magnetic_order": "none"}, "notes_on_the_results": {"notes": ["The undoped crystal's own electrons and holes change the coefficient by 10 μV/K or more up to 10¹⁹ per cm³ at 300 K, up to 10²⁰ at 600 K and up to 10²⁰ at 900 K, and the second set's often at heavier doping and lower temperature too. Those values, of which some even have their sign reversed, hang on the gap, and on giving electrons and holes the same relaxation time. r²SCAN usually makes a gap too narrow. HSE06 gives these bands a gap of 1.04 eV.", "The bands have a gap of 0.10 eV, against a gap of 0.12 eV without spin–orbit coupling. A narrow gap or an overlap can change much with the method, and these results with it.", "The sums count the calculated bands' states within 1.2 eV of the band edges, with BoltzTraP2's limit on the Fermi function's argument (fd._FD_XMAX) set to 60. For the second set, our script finds the mean squared velocity at each energy in bins of 0.005 meV, on up to eight randomly shifted k-meshes.", "BoltzTraP2 interpolated the bands from 164 k-points that symmetry leaves distinct, and misses further points near the edges by about 2 meV. The crystal's lattice planes lie up to 17.2 Å apart, so each k-point near a band edge was put on a line of 12 across the zone, at right angles to those planes. As a check, the sums were repeated with lines of half as many, and with a Fourier series that is smoother from one line to the next, and on a coarser mesh of the interpolated bands, each time with other random shifts. That changes the given tables of Seebeck coefficients and conductivities by 5% or less, with a coefficient's size taken as at least 86 μV/K and at most 500. Any that it changes by over 5%, or doesn't give, is null, as is an axis's coefficient wherever its conductivity is. So is any mass or power factor that rests on one, or itself changes by over 10%, or whose best doping isn't settled.", "The highest power factor is sought among the dopings of 10¹⁷ to 10²¹ per cm³ that give the coefficient the carriers' own sign, and leave the Fermi level within 0.5 eV of the gap. At 600 and 900 K it is still rising at one of those limits. At 300 K its coefficient is under 100 μV/K in size, so the carriers' own conduction of heat would leave a poor thermoelectric.", "The remaining notes are on the crystal's structure and ground state.", "The crystal lies 84 meV per atom above another structure of this formula, a measured one (COD 9006671) in space group Fm-3m."]}, "run_times": {"this_property": ["r²SCAN+SOC single point with band energies, 4 runs (12 atoms, 144 k-points): from 20 s (bands at 4 k-points) to 26 s (bands at 36 k-points) on 16 vCPUs (Intel Xeon), summing to 93 s.", "r²SCAN+SOC single point with band energies (12 atoms, 144 k-points, bands at 117 k-points): 2.1 min on 4 vCPUs (Intel Xeon).", "BoltzTraP2, band interpolation and Boltzmann transport, 4 runs (12 atoms, 32 bands): from 86 s to 2.7 min (both of those: 164 irreducible k-points) on 4 vCPUs (AMD EPYC), summing to 8.4 min.", "Together these used 67 vCPU-minutes."]}}